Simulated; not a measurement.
{"formula": "KNiGa2(PO4)3·2H2O", "space_group": "C2/c", "property": "surface energy and band edges", "of": {"face": "(2 0 -1)", "termination": "O, with O at 0.27 Å, O at 0.52 Å and O at 1.06 Å beneath it as cut"}, "method": {"name": "r²SCAN+U (U = 2.4 eV on Ni) on a slab, with HSE06 for the band edges that are marked so", "program": "dft", "known_error": "Magnets with a gap are untested, and on ten faces of other crystals ionisation energies were on average 0.8 eV too low in r²SCAN and 0.4 eV off in HSE06, and up to 1.7 and 1.1 too low. No slab in those tests had a U."}, "notes": ["The slab was started in the crystal's magnetic order, and no other was tried at the face.", "The band edges are the crystal's own, and leave out the face's states in the gap.", "The moments are sizes, for each element's outermost atoms, however deep those lie. Each is within a sphere whose radius is about 0.4 of its atom's shortest bond, so a change in that bond at the face changes the value by that alone.", "The cut parts a slightly buckled plane of atoms, and a face that ends in the whole plane can have very different values.", "The cut breaks 6.4 K–O (2.85 to 3.46 Å), 4.2 Ga–O (1.95 to 2.00 Å) and 2.1 Ni–O (2.00 Å) bonds per nm², for the two new faces together.", "With a U, the d or f electrons at a face may have several states, and no other was sought.", "The slab is bare and stoichiometric. A learned potential (PET-OMat) chose its cut and starting positions, from which r²SCAN+U relaxed it, with its middle held. A reconstruction may have been missed.", "The remaining notes are on the crystal's structure and ground state.", "In our tests on oxides of divalent Mn or Ni, the gap in r²SCAN with a U was mostly too narrow, by up to 1.8 eV.", "r²SCAN+U can choose the wrong magnetic order, or give one to a crystal that really has none."], "caution": "The crystal's structure or ground state is in some doubt; see the notes after the results.", "structure": {"cell": {"a": 13.237, "b": 10.138, "c": 8.839, "beta": 107.56}, "sites": [["K", "4e", 0, 0.1356, 0.25], ["Ni", "4e", 0, 0.7748, 0.25], ["Ga", "8f", 0.172, 0.4248, 0.5687], ["H", "8f", 0.1403, 0.2763, 0.0462], ["H", "8f", 0.1436, 0.128, 0.9975], ["P", "4e", 0, 0.5014, 0.25], ["P", "8f", 0.2095, 0.1265, 0.6806], ["O", "8f", 0.0576, 0.4086, 0.3852], ["O", "8f", 0.0737, 0.4007, 0.7004], ["O", "8f", 0.099, 0.1005, 0.6905], ["O", "8f", 0.0966, 0.2037, 0.9878], ["O", "8f", 0.2049, 0.4098, 0.1606], ["O", "8f", 0.2243, 0.0426, 0.5433], ["O", "8f", 0.2372, 0.2716, 0.6591]], "relaxed_in": "r²SCAN+U (U = 2.4 eV on Ni)", "starting_structure": "a measured one from the Crystallography Open Database", "slab": {"atoms": 150, "thickness_A": 18.0, "surface_cell": {"a": 10.14, "b": 10.6, "gamma": 118.6}}}, "values": {"surface_energy_J_per_m2": 0.51, "ionisation_energy_eV": 7.91, "electron_affinity_eV": 3.24, "ionisation_energy_hse06_eV": 8.69, "electron_affinity_hse06_eV": 2.72, "gap_at_face_eV": 3.43, "filled_surface_states_above_valence_top_eV": 0.5, "empty_surface_states_below_conduction_bottom_eV": 0.75, "tensile_surface_stress_averaged_over_directions_N_per_m": 2.1, "outer_atoms_move_out_from_slab_middle_A": {"O": -0.09}, "moment_within_spheres_of_topmost_atoms_μB": {"Ni": 1.69}, "their_moment_within_spheres_in_the_crystal_μB": {"Ni": 1.73}}, "ground_state": {"method": "r²SCAN+U", "program": "dft", "energy_above_hull_meV_per_atom": 0, "magnetic_order": "ferromagnetic", "kind_of_order_is_decided_in_this_method": false}, "notes_on_the_results": {"notes": ["The remaining notes are on the crystal's structure and ground state.", "The magnetic order is undecided, since the lowest states are too close to rank with confidence.", "The gap depends on the order: in r²SCAN+U and on the same k-points, another state, with opposed spins and no net moment, has a gap that is 0.06 eV wider."]}, "run_times": {"this_property": ["The learned potential PET-OMat, first guess at the structure, which DFT may not use (50 atoms): 13 s on 4 vCPUs (Intel Xeon).", "The learned potential PET-OMat, screening and relaxations of candidate slabs, 6 runs: from 8 s (at most 96 atoms) to 26 min (at most 200 atoms, 14 faces) on 16 vCPUs, summing to 45 min.", "r²SCAN+U relaxation in a fixed cell, 8 runs (4 k-points, spin-polarised, cell with vacuum): from 57 s (100 atoms, 9 steps) to 5.5 min (150 atoms, 8 steps) on 16 vCPUs, summing to 21 min.", "r²SCAN+U single point, 14 runs (spin-polarised): from 13 s (50 atoms, 3×3×3 k-mesh) to 2.3 min (150 atoms, 9 k-points, cell with vacuum) on 16 vCPUs, summing to 17 min.", "r²SCAN+U single point with band energies, 5 runs (spin-polarised): from 15 s (50 atoms, 12 k-points, bands at 1 k-point) to 8.0 min (150 atoms, 4 k-points, bands at 14 k-points, cell with vacuum) on 16 vCPUs (Intel Xeon), summing to 28 min.", "HSE06 single point with band energies (50 atoms, 12 k-points, bands at 1 k-point, spin-polarised): 96 s on 16 vCPUs (Intel Xeon).", "HSE06 single point, 3 runs (100 atoms, 4 k-points, spin-polarised, cell with vacuum): 5.2 to 12 min each on 16 vCPUs (Intel Xeon), summing to 22 min.", "Together these used 36 vCPU-hours.", "These runs were for 4 cuts of its faces together."]}}